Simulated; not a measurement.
{"formula": "Ba2Sr4Sb3F2", "space_group": "I4/mmm", "property": "relaxed structure and formation energy", "method": {"name": "r²SCAN+rVV10", "program": "dft"}, "notes": ["A learned potential took the relaxation's first steps, and DFT finished it. No distortion of lower symmetry was looked for, except any that an order of spins or orbitals brings, so the crystal may be unstable against one.", "The values with spin–orbit coupling rest on a further run, with no atom moved. All the others leave it out.", "The hull is built from a list of measured and predicted phases of these elements, in the same method. Most of those were relaxed by a learned potential and then loosely by DFT, which in a few left the potential's cell as it was.", "The states at the Fermi level are averaged over about 0.1 eV.", "A label such as Sb1 counts that element's sites, in the structure's order.", "The formation energy is relative to bcc Ba, fcc Sr (ferromagnetic in r²SCAN+rVV10, unlike the real metal; the moments lower that metal by about 8 meV per Sr atom), rhombohedral Sb and F₂ molecules.", "Our list of phases has no other structure of this formula, so none was compared."], "values": {"formation_energy_eV_per_atom": -2.022, "energy_above_hull_meV_per_atom": 47, "cohesive_energy_eV_per_atom": 4.06, "band_gap_eV": 0.0, "states_at_fermi_level_per_eV_per_atom": 0.58, "unenhanced_sommerfeld_coefficient_mJ_per_K2_per_mol_of_atoms": 1.37, "density_g_per_cm3": 4.89, "volume_Å3_per_atom": 31.72, "magnetic_order": "none", "formation_energy_with_spin_orbit_eV_per_atom": -2.022, "band_gap_with_spin_orbit_eV": 0.0, "states_at_fermi_level_with_spin_orbit_per_eV_per_atom": 0.58, "dimensions_of_bonding": 3, "is_polar": false, "nearest_neighbours_Å": {"Sr–F": 2.57, "Ba–F": 2.89, "Sr–Sb": 3.33}, "neighbours": {"Ba": "1 F at 2.89 Å and 5 Sb (1 at 3.55 and 4 at 3.71 Å)", "Sr": "2 F at 2.57 Å (164° apart) and 4 Sb (2 at 3.33 and 2 at 3.47 Å)", "Sb1": "8 Sr at 3.33 Å [cube]", "Sb2": "4 Sr at 3.47 Å and 5 Ba (1 at 3.55 and 4 at 3.71 Å)", "F": "4 Sr at 2.57 Å and 1 Ba at 2.89 Å [FSr₄Ba square pyramid]"}, "shortest_distances_of_other_pairs_Å": {"Sr–Sr": 3.6}, "lowest_mixture_of_other_formulas": [{"formula": "Sr5Sb3", "space_group": "P6_3/mcm", "share_of_atoms": 0.436, "formation_energy_eV_per_atom": -1.224, "structure_is_from": "the Materials Project"}, {"formula": "Ba5Sb3", "space_group": "P6_3/mcm", "share_of_atoms": 0.291, "formation_energy_eV_per_atom": -1.262, "structure_is_from": "the Materials Project"}, {"formula": "SrF2", "space_group": "Fm-3m", "share_of_atoms": 0.273, "formation_energy_eV_per_atom": -4.284, "structure_is_from": "the Materials Project"}], "energy_above_that_mixture_meV_per_atom": 47}, "structure": {"cell": {"a": 5.094, "c": 26.897}, "sites": [["Ba", "4e", 0, 0, 0.2994], ["Sr", "8g", 0, 0.5, 0.0799], ["Sb", "2a", 0, 0, 0], ["Sb", "4e", 0, 0, 0.1674], ["F", "4e", 0, 0, 0.4067]], "relaxed_in": "r²SCAN+rVV10", "before_relaxation": {"source": "a calculated one from the Alexandria database", "space_group": "I4/mmm", "cell": {"a": 5.157, "c": 27.259}, "sites": [["Ba", "4e", 0, 0, 0.298], ["Sr", "8g", 0, 0.5, 0.0807], ["Sb", "2a", 0, 0, 0], ["Sb", "4e", 0, 0, 0.1664], ["F", "4e", 0, 0, 0.4111]]}}, "notes_on_the_results": {"notes": ["The relaxation ended with a net 0.29 μB in its cell of 11 atoms, which counts as only a trace, so the final run had no spin."], "on_the_method": {"known_error": "On compounds with a large volume per atom in our tests, it missed measured formation enthalpies by 0.06 eV per atom and volumes by 1.7% on average. Its competing phases and elements may have used any of our builds. Put on one zero, their energies agreed within 0.13 meV per atom in nine of ten, but about one magnetic run in fifty ended in another state."}}, "run_times": {"relaxation_and_ground_state": ["The learned potential PET-MAD, first guess at the structure, which DFT may not use (11 atoms): 13 s on 4 vCPUs (AMD EPYC).", "r²SCAN+rVV10 single point, 3 runs (11 atoms): from 11 s (25 k-points, spin-polarised) to 21 s (256 k-points) on 4 vCPUs (AMD EPYC), summing to 44 s.", "r²SCAN+rVV10 single point (11 atoms, 128 k-points, spin-polarised, light settings): 8 s on 16 vCPUs (AMD EPYC).", "r²SCAN+rVV10 relaxation (11 atoms, 100 k-points, spin-polarised, 6 steps): 16 s on 16 vCPUs (AMD EPYC).", "r²SCAN+rVV10 single point with band energies (11 atoms, 128 k-points, bands at 91 k-points): 10 s on 16 vCPUs (AMD EPYC).", "r²SCAN+rVV10 single point with density of states (11 atoms, 64 k-points, 512-point k-mesh for the density of states): 10 s on 16 vCPUs (AMD EPYC).", "r²SCAN+rVV10+SOC single point with density of states (11 atoms, 64 k-points, 512-point k-mesh for the density of states): 32 s on 16 vCPUs (AMD EPYC).", "Together these used 24 vCPU-minutes."]}}